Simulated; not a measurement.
{"formula": "CaRhIn4", "space_group": "Pmma", "property": "phonon-limited electrical resistivity", "method": {"name": "Harmonic phonons and their coupling to the electrons by linear response in r²SCAN, without spin–orbit coupling, and then the Boltzmann equation, whose result our own script scales to the converged plasma energy", "program": "dft", "known_error": "In our tests it gave 0.35 to 1.6 times the measured resistivities of 37 compounds, and typically 0.85 times."}, "notes": ["The mesh of phonons stands for a supercell 11 Å wide. The electrons' smearing of 0.4 eV, with which the phonons were calculated, can hide a weak charge-density wave. For the sums over the Fermi surface, the phonons and their coupling were interpolated onto a much denser mesh.", "The resistivity that is given without an axis is the inverse of the conductivity's mean over directions, the mean free path is a mean too, and the plasma energy a root mean square.", "In our tests on 20 superconductors, λ in r²SCAN was typically 1.5 times the value inferred from experiment."], "values": {"resistivity_300K_microohm_cm": 18, "resistivity_by_axis_300K_microohm_cm": {"a": 27, "b": 12, "c": 21}, "resistivity_rise_300K_percent_per_K": 0.35, "resistivity_77K_microohm_cm": 3.6, "resistivity_of_8nm_wire_along_best_of_three_axes_300K_microohm_cm": 31, "current_weighted_mean_free_path_300K_nm": 17, "drude_lifetime_300K_fs": 20, "electronic_thermal_conductivity_by_wiedemann_franz_300K_W_per_m_K": 40, "plasma_energy_eV": 3.7, "plasma_energy_by_axis_eV": {"a": 3.1, "b": 4.5, "c": 3.3}, "root_mean_square_fermi_speed_1e6_m_per_s": 0.78, "states_of_both_spins_at_fermi_level_per_eV_per_atom": 0.2, "electron_phonon_coupling_lambda": 0.21, "transport_electron_phonon_coupling": 0.21, "phonon_energy_below_which_half_of_the_transport_coupling_lies_meV": 11, "phonon_energy_below_which_half_of_the_resistivity_at_77K_lies_meV": 10}, "structure": {"cell": {"a": 8.681, "b": 4.263, "c": 7.468}, "sites": [["Ca", "2e", 0.25, 0, 0.3992], ["Rh", "2e", 0.25, 0, 0.8073], ["In", "2a", 0, 0, 0], ["In", "2f", 0.25, 0.5, 0.0655], ["In", "4j", 0.0654, 0.5, 0.6863]], "relaxed_in": "r²SCAN", "starting_structure": "a calculated one from the Materials Project"}, "ground_state": {"method": "r²SCAN", "program": "dft", "energy_above_hull_meV_per_atom": 0, "magnetic_order": "none"}, "notes_on_the_results": {"notes": ["In μΩ cm, the resistivity is 1207 times the transport coupling, λ_tr, over the square of the plasma energy in eV, times 0.98 for how fully 300 K excites the phonons, and times 0.99 for the rest: the current favours the states that scatter least, and the bands change within kT of the Fermi level. The rise with temperature and the value at 77 K are by Ziman's formula, which at 77 K lay 10 to 80% above the full Boltzmann equation in our tests.", "The wire is a square one along b, the best of three directions at right angles, whose walls scatter every electron diffusely. Wires in other directions may differ: in our two tests on cubic metals, they gave up to 7% more in NiAl, and about twice as much in ReO₃.", "The mean free path isn't scaled to the converged plasma energy, and its convergence with the mesh for the Fermi surface wasn't checked. With an eighth of the points on the mesh for the Fermi surface, the resistivity comes out 2% lower, and changes by up to 2% along single directions, and the wire's differs by 1%. The full mesh's density of states is within 3% of the converged one. The phonons' own mesh wasn't refined. At q = (0, 0, 0.5), q = (0, 0.5, 0.5), q = (0.5, 0, 0), q = (0.5, 0, 0.5), q = (0.5, 0.5, 0) and q = (0.5, 0.5, 0.5) in the reciprocal axes of the cell that is given, where a distortion would double the primitive cell, the phonons are merely interpolated, so an instability there could be missed."]}, "run_times": {"this_property": ["r²SCAN single point, 2 runs (12 atoms): 8 s (32 k-points) and 22 s (320 k-points) on 4 vCPUs (Intel Xeon 6975P-C).", "r²SCAN relaxation (12 atoms, 144 k-points, 2 steps): 13 s on 4 vCPUs (Intel Xeon 6975P-C).", "r²SCAN DFPT electron–phonon coupling with its ground state, Boltzmann resistivity and Eliashberg equations (12 atoms, 108 k-points, 4-point q-mesh, 2,048-point fine k- and q-mesh): 2.4 h on 60 vCPUs (Intel Xeon).", "Together these used 147 vCPU-hours."]}}